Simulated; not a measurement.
{"formula": "MoN2", "space_group": "P-6m2", "property": "lattice thermal conductivity", "of": {"temperature_K": 300}, "method": {"name": "the phonons' Boltzmann equation with three-phonon, four-phonon and isotope scattering, and wave-like tunnelling between branches, on forces from r²SCAN", "program": "The DFT code, phono3py 4.13 and FourPhonon 1.3, with our own scripts for the force constants", "known_error": "In our test of r²SCAN near 300 K on 44 crystals that are bonded in three dimensions, it lay typically 13% above single crystals' measured values and 50% above polycrystals', and one in ten was off by a factor of 2."}, "notes": ["The conductivity is a mean over directions, for the perfect lattice as it is at 0 K, whether or not that survives to this temperature.", "The force constants were fitted to the forces in 96 randomly displaced supercells, with Born charges found by perturbation theory with r²SCAN.", "The strongest bonds set the cubic forces' share, which says little of a loosely held atom.", "The carriers' medians are weighted by the heat that each mode carries, and that of the free path needn't be the product of the other two. These medians follow whichever modes still carry the heat, so more scattering can raise them.", "Branches are counted from the lowest at each wavevector.", "The phonons' mesh has 5,415 wavevectors, and a listed mode's share of the heat is that of all its equivalent wavevectors together. The modes nearest Γ also stand for the longer waves that the mesh misses, so their shares, and those of the lowest frequencies, depend on the mesh.", "The grains' walls are taken to scatter every phonon. The values by axis within one grain have the bulk crystal's tunnelling.", "Wavevectors q are in the reciprocal axes of the conventional cell."], "caution": "The crystal's structure or ground state is in some doubt; see the notes after the results.", "values": {"conductivity_W_per_m_K": 160, "conductivity_by_axis_W_per_m_K": {"a": 140, "b": 140, "c": 180}, "isotopically_pure_conductivity_W_per_m_K": 210, "conductivity_in_100_nm_grains_W_per_m_K": 47, "conductivity_by_axis_within_one_100_nm_grain_W_per_m_K": {"a": 49, "b": 49, "c": 43}, "frequency_below_which_heat_is_carried_in_100_nm_grains_cm-1": {"50%": 208, "90%": 308}, "percent_of_heat_by_the_lowest_three_branches_in_100_nm_grains": 94, "lattice_thermal_diffusivity_mm2_per_s": 59, "isochoric_heat_capacity_MJ_per_m3_K": 2.62, "heat_carriers": {"median_free_path_nm": 300, "median_speed_km_per_s": 5.4, "median_lifetime_ps": 49, "percent_of_heat_capacity_that_carries_half_the_heat": 1.4}, "frequency_below_which_heat_is_carried_cm-1": {"50%": 139, "90%": 258}, "percent_of_heat_by_frequency_cm-1": {"0 to 50": 13, "50 to 100": 21, "100 to 150": 20, "150 to 200": 19, "200 to 250": 15, "250 to 300": 7, "over 300": 4}, "percent_of_heat_by_branch": {"1": 29, "2": 37, "3": 31, "4": 0, "5": 1, "6": 1, "7 to 9": 0}, "modes_that_carry_the_most_heat": [{"branch": 2, "at": "q = (1/19, 0, 0)", "equivalent_wavevectors": 6, "frequency_cm-1": 38, "speed_km_per_s": 5.5, "lifetime_ps": 730, "percent_of_heat": 4.2}, {"branch": 2, "at": "q = (1/19, 0, 1/15)", "equivalent_wavevectors": 12, "frequency_cm-1": 55, "speed_km_per_s": 6.1, "lifetime_ps": 330, "percent_of_heat": 3.9}, {"branch": 3, "at": "q = (1/19, 0, 1/15)", "equivalent_wavevectors": 12, "frequency_cm-1": 87, "speed_km_per_s": 9.9, "lifetime_ps": 110, "percent_of_heat": 3.5}, {"branch": 3, "at": "q = (1/19, 0, 0)", "equivalent_wavevectors": 6, "frequency_cm-1": 61, "speed_km_per_s": 8.7, "lifetime_ps": 220, "percent_of_heat": 3.3}, {"branch": 3, "at": "q = (1/19, 0, 2/15)", "equivalent_wavevectors": 12, "frequency_cm-1": 143, "speed_km_per_s": 11, "lifetime_ps": 100, "percent_of_heat": 2.8}, {"branch": 2, "at": "q = (0, 0, 1/15)", "equivalent_wavevectors": 2, "frequency_cm-1": 31, "speed_km_per_s": 5.4, "lifetime_ps": 1700, "percent_of_heat": 2.8}, {"branch": 1, "at": "q = (0, 0, 1/15)", "equivalent_wavevectors": 2, "frequency_cm-1": 31, "speed_km_per_s": 5.4, "lifetime_ps": 1700, "percent_of_heat": 2.8}, {"branch": 1, "at": "q = (1/19, 0, 1/15)", "equivalent_wavevectors": 12, "frequency_cm-1": 47, "speed_km_per_s": 5.2, "lifetime_ps": 260, "percent_of_heat": 2.2}], "heat_capacity_weighted_anharmonic_linewidth_percent_of_frequency": 0.2, "cubic_forces_at_classical_thermal_displacements_percent_of_harmonic": 10, "four_phonon_percent_of_heat_carrying_phonons_scattering": 1, "tunnelling_percent_of_conductivity": 0}, "structure": {"cell": {"a": 2.906, "c": 3.876}, "sites": [["Mo", "1a", 0, 0, 0], ["N", "2h", "1/3", "2/3", 0.3205]], "relaxed_in": "r²SCAN", "starting_structure": "a calculated one from the Open Quantum Materials Database"}, "ground_state": {"method": "r²SCAN", "program": "dft", "energy_above_hull_meV_per_atom": 41, "magnetic_order": "none"}, "notes_on_the_results": {"notes": ["The conductivity would be 1% higher without four-phonon scattering, and 3% lower in the relaxation-time approximation.", "Our own correction for the longest sound waves, which phono3py's mesh samples poorly, gives 11% of the conductivity.", "By the fitted force constants, the lowest optical mode at Γ is 569 cm⁻¹, moving the atoms mostly perpendicular to c, with 77% of its kinetic energy on N and 23% on Mo; and the lowest mode of the waves that double the cell, at A, is 159 cm⁻¹, moving the atoms mostly perpendicular to c, with 89% of its kinetic energy on Mo and 11% on N.", "A separate calculation of its harmonic spectrum, by frozen waves, found no imaginary mode at its own wavevectors.", "The remaining notes are on the crystal's structure and ground state.", "Another structure of this formula, one built by analogy in space group P6_3/mmc, lies 10 meV per atom below the crystal.", "At its size, the gap in r²SCAN is typically 20 to 40% too narrow, by our tests, and can be under half the real one."]}, "run_times": {"this_property": ["Drawing of randomly displaced supercells: 1 s on 4 vCPUs (Intel Xeon).", "r²SCAN single point, 96 runs: from 8 s (18 atoms, 36 k-points) to 21 s (30 atoms, 24 k-points) on 4 vCPUs (AMD EPYC), summing to 22 min.", "r²SCAN single point, 4 runs (30 atoms): from 7 s to 11 s (both of those: 48 k-points) on 16 vCPUs (AMD EPYC), summing to 38 s.", "r²SCAN DFPT permittivity and Born charges with their ground state (3 atoms, 968 k-points, further k-points of its own for the field's response): 21 s on 4 vCPUs (AMD EPYC 7R43).", "phono3py and FourPhonon, phonon Boltzmann transport with three-phonon scattering and randomly sampled four-phonon processes, after a fit of force constants to given forces (3 atoms, 5,415 three-phonon q-points): 3.7 min on 16 vCPUs (AMD EPYC).", "Together these used 2.7 vCPU-hours."]}}